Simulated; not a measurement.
{"formula": "MgFeTi4O10", "space_group": "Amm2", "property": "phonon spectrum", "method": {"name": "harmonic phonons by finite displacements in r²SCAN+U", "program": "The DFT code for the forces and phonopy 4.13 for the interpolation, with our own scripts for the force constants and sums", "known_error": "In our tests of r²SCAN on magnetic insulators, mostly with a U, the highest optical frequency at Γ, without any longitudinal shift, was typically 1% from the measured one and at worst 35% (17 crystals), and the entropy, which lacks the spins' part, up to 22% too low (4)."}, "notes": ["The force constants are from frozen waves at 8 distinct wavevectors, on a superlattice that is at least 7 Å across.", "Its magnetic state has less symmetry than its space group, as has any distortion that comes with it, which can split modes, and where it makes two kinds of one named point, the softer is listed.", "The LO–TO splitting is from Born charges and ε∞ found by perturbation theory with PBEsol+U, on the crystal as relaxed in PBEsol+U, with a U of 3.5 eV on Fe, so the longitudinal modes and the highest frequency are less sure than the rest.", "The optical frequencies at Γ are without the shift of the longitudinal modes.", "On a superlattice under 10 Å across the displacements may be off by 5% or more, since it has few of the long waves on which they rest.", "The sums over the modes are given whether or not the crystal survives to each temperature, and leave out anharmonicity, thermal expansion and the spins' part.", "An instability between the calculated wavevectors could be missed, as could a weak one to a uniform strain.", "The Debye temperature is that of a Debye spectrum with the same mean frequency, and can lie far from the usual one, which rests on the sound waves.", "The dispersion's lines are in the reciprocal axes of the conventional cell, and run from Γ up to the wave that doubles the primitive cell. A point with * is interpolated, which is least sure for the lowest branches, and can make a real mode imaginary. At ζ = 0 the longitudinal modes have their shift for that direction. On a superlattice under 10 Å across, a low mode with * can be off by half or more, as one was in our test of HfVGe. The moments make some equivalent directions unlike. Each line is only one of those, and its indices don't say which.", "Wavevectors q are in the reciprocal axes of the conventional cell.", "The remaining notes are on the crystal's structure and ground state.", "In our tests on oxides, the gap in r²SCAN with a U missed measured ones by 0.5 eV on average, and was about as often too wide as too narrow.", "r²SCAN+U can choose the wrong magnetic order, or give one to a crystal that really has none."], "values": {"has_imaginary_modes": false, "highest_frequency_cm-1": 868, "optical_frequencies_at_gamma_cm-1": [112, 115, 141, 162, 167, 181, 190, 205, 205, 220, 221, 257, 265, 275, 280, 284, 285, 289, 290, 316, 329, 341, 352, 375, 384, 392, 424, 439, 444, 451, 459, 467, 491, 492, 516, 530, 564, 611, 626, 627, 641, 710, 740, 764, 780], "highest_longitudinal_frequency_at_gamma_cm-1": 863, "frequencies_at_zone_boundary_cm-1": {"q = (1/2, 0, 0)": [66, 67, 72, 73, 127, 136, 153, 163, 163, 201, 202, 207, 212, 251, 257, 257, 263, 283, 286, 292, 301, 305, 334, 340, 351, 362, 395, 396, 396, 424, 433, 435, 473, 474, 490, 498, 505, 519, 581, 605, 615, 623, 637, 662, 741, 746, 775, 779], "q = (0, 0, 1)": [91, 120, 132, 139, 143, 154, 158, 159, 163, 183, 186, 188, 217, 232, 241, 255, 260, 267, 283, 294, 312, 319, 329, 332, 351, 360, 388, 394, 405, 405, 427, 444, 450, 458, 467, 504, 505, 531, 534, 577, 588, 610, 610, 627, 735, 795, 807, 868], "q = (1/2, 0, 1)": [107, 121, 139, 144, 145, 146, 155, 158, 167, 180, 181, 198, 202, 235, 241, 253, 272, 283, 284, 294, 302, 313, 323, 328, 348, 360, 382, 386, 396, 433, 434, 435, 451, 451, 490, 502, 516, 519, 547, 557, 590, 605, 616, 623, 744, 769, 835, 854], "q = (0, 1/2, 1/2)": [117, 126, 148, 153, 158, 158, 173, 181, 194, 213, 216, 222, 250, 255, 290, 293, 308, 326, 333, 334, 349, 350, 361, 361, 370, 377, 387, 405, 413, 433, 446, 460, 463, 466, 476, 483, 497, 505, 521, 559, 623, 680, 709, 749, 778, 780, 794, 806], "q = (1/2, 1/2, 1/2)": [127, 138, 142, 147, 153, 157, 178, 182, 194, 213, 214, 224, 266, 272, 280, 298, 300, 306, 325, 337, 340, 351, 352, 364, 365, 369, 410, 421, 431, 442, 443, 446, 460, 461, 476, 480, 499, 502, 522, 557, 636, 657, 731, 736, 777, 779, 796, 806]}, "dispersion_cm-1": {"(ζ, 0, 0)": {"ζ = 0": [0, 0, 0, 112, 115, 141, 162, 167, 181, 193, 205, 205, 220, 226, 257, 275, 280, 284, 285, 289, 290, 316, 329, 341, 349, 375, 378, 392, 393, 424, 439, 451, 457, 467, 490, 491, 516, 530, 563, 611, 612, 626, 641, 655, 735, 740, 773, 780], "ζ = 1/4*": [35, 36, 68, 98, 101, 148, 162, 166, 180, 191, 203, 205, 206, 245, 257, 267, 270, 281, 288, 288, 296, 312, 331, 340, 350, 365, 390, 394, 395, 424, 436, 441, 463, 480, 486, 493, 511, 526, 572, 610, 613, 625, 638, 659, 738, 743, 775, 779], "ζ = 1/2": [66, 67, 72, 73, 127, 136, 153, 163, 163, 201, 202, 207, 212, 251, 257, 257, 263, 283, 286, 292, 301, 305, 334, 340, 351, 362, 395, 396, 396, 424, 433, 435, 473, 474, 490, 498, 505, 519, 581, 605, 615, 623, 637, 662, 741, 746, 775, 779]}, "(0, ζ, 0)": {"ζ = 0": [0, 0, 0, 112, 115, 142, 162, 167, 181, 190, 205, 205, 220, 221, 261, 265, 275, 280, 284, 285, 290, 302, 316, 329, 341, 352, 375, 384, 424, 432, 439, 444, 459, 467, 491, 492, 511, 516, 564, 611, 626, 627, 641, 710, 740, 764, 780, 801], "ζ = 1/2*": [120, 125, 147, 151, 167, 175, 176, 180, 187, 193, 213, 224, 250, 257, 294, 294, 303, 307, 332, 340, 350, 350, 363, 364, 372, 396, 398, 407, 416, 424, 429, 443, 464, 469, 470, 491, 496, 517, 523, 560, 622, 680, 708, 749, 778, 780, 793, 803], "ζ = 1": [91, 120, 132, 139, 143, 154, 158, 159, 163, 183, 186, 188, 217, 232, 241, 255, 260, 267, 283, 294, 312, 319, 329, 332, 351, 360, 388, 394, 405, 405, 427, 444, 450, 458, 467, 504, 505, 531, 534, 577, 588, 610, 610, 627, 735, 795, 807, 868]}, "(0, 0, ζ)": {"ζ = 0": [0, 0, 0, 112, 115, 141, 162, 167, 181, 190, 205, 205, 221, 221, 257, 265, 275, 280, 284, 289, 290, 294, 322, 341, 352, 373, 384, 392, 393, 429, 444, 451, 459, 467, 491, 492, 515, 530, 544, 564, 611, 626, 627, 653, 710, 764, 774, 863], "ζ = 1/2*": [56, 75, 120, 135, 139, 143, 161, 163, 170, 171, 195, 195, 219, 220, 253, 255, 265, 280, 282, 292, 299, 303, 324, 338, 352, 366, 390, 393, 398, 426, 435, 451, 458, 464, 468, 490, 495, 531, 551, 584, 602, 611, 617, 627, 733, 783, 789, 866], "ζ = 1": [91, 120, 132, 139, 143, 154, 158, 159, 163, 183, 186, 188, 217, 232, 241, 255, 260, 267, 283, 294, 312, 319, 329, 332, 351, 360, 388, 394, 405, 405, 427, 444, 450, 458, 467, 504, 505, 531, 534, 577, 588, 610, 610, 627, 735, 795, 807, 868]}}, "density_of_states": {"bin_width_cm-1": 50, "percent_of_modes": [0, 1, 7, 12, 7, 10, 11, 9, 9, 9, 5, 3, 3, 2, 3, 5, 2, 0]}, "mean_frequency_cm-1": 387, "mean_frequency_by_element_cm-1": {"Mg": 326, "Fe": 201, "Ti": 317, "O": 439}, "debye_temperature_of_the_mean_frequency_K": 742, "widest_gap_cm-1": 0, "zero_point_energy_meV_per_atom": 71.9, "vibrational_free_energy_meV_per_atom": {"50 K": 72, "100 K": 71, "200 K": 64, "298 K": 51, "600 K": -26, "1000 K": -183}, "vibrational_entropy_J_per_K_mol_atoms": {"50 K": 0.6, "100 K": 3.1, "200 K": 10.1, "298 K": 16.6, "600 K": 31.4, "1000 K": 43.4}, "isochoric_heat_capacity_J_per_K_mol_atoms": {"50 K": 1.6, "100 K": 6.3, "200 K": 14.2, "298 K": 18.5, "600 K": 22.9, "1000 K": 24.2}, "isochoric_specific_heat_at_298_K_J_per_g_K": 0.685, "mean_on_site_force_constant_N_per_m": {"Mg": 170, "Fe": 161, "Ti": 362, "O": 218}, "rms_displacement_along_one_axis_at_298_K_Å": {"Mg": 0.073, "Fe": 0.076, "Ti": 0.065, "O": 0.08}, "rms_displacement_along_one_axis_at_0_K_Å": {"Mg": 0.05, "Fe": 0.042, "Ti": 0.039, "O": 0.056}, "rms_displacement_by_axis_at_298_K_Å": {"Mg": {"a": 0.07, "b": 0.075, "c": 0.075}, "Fe": {"a": 0.072, "b": 0.084, "c": 0.072}, "Ti": {"a": 0.068, "b": 0.06, "c": 0.066}, "O": {"a": 0.075, "b": 0.09, "c": 0.076}}}, "structure": {"cell": {"a": 10.076, "b": 3.738, "c": 9.78}, "sites": [["Mg", "2a", 0, 0, 0], ["Fe", "2b", 0.5, 0, 0.3873], ["Ti", "4c", 0.1814, 0, 0.3276], ["Ti", "4c", 0.3149, 0, 0.0607], ["O", "2a", 0, 0, 0.4122], ["O", "2b", 0.5, 0, 0.9891], ["O", "4c", 0.1363, 0, 0.1487], ["O", "4c", 0.1868, 0, 0.8817], ["O", "4c", 0.3074, 0, 0.5085], ["O", "4c", 0.3605, 0, 0.241]], "relaxed_in": "r²SCAN+U (U = 2.5 eV on Fe and 1.4 eV on Ti)", "starting_structure": "a calculated one from the Materials Project"}, "ground_state": {"method": "r²SCAN+U", "program": "dft", "energy_above_hull_meV_per_atom": 1, "magnetic_order": "antiferromagnetic"}, "notes_on_the_results": {"notes": ["The zone's boundary is listed only where a wave doubles the cell. The softest mode there has 54% of its kinetic energy on Ti and 38% on O, and moves the atoms mostly along b.", "The spectrum has no gap wider than 6 cm⁻¹.", "The forces are those of its calculated antiferromagnetic order at 0 K."]}, "run_times": {"this_property": ["r²SCAN+U single point, 227 runs (spin-polarised): from 33 s (32 atoms, 72 k-points) to 2.4 min (64 atoms, 36 k-points) on 16 vCPUs, summing to 4.5 h.", "PBEsol+U single point, 3 runs (32 atoms, spin-polarised): from 65 s (36 k-points) to 95 s (108 k-points) on 4 vCPUs (Intel Xeon), summing to 3.8 min.", "PBEsol+U search for the lowest filling of the orbitals (32 atoms, 6 k-points, spin-polarised, light settings): 48 s on 4 vCPUs (Intel Xeon 6975P-C).", "PBEsol+U relaxation (32 atoms, 36 k-points, spin-polarised, 6 steps): 45 s on 16 vCPUs (Intel Xeon).", "PBEsol+U single point with band energies, 2 runs (32 atoms, 108 k-points, spin-polarised): 4 s (bands at 37 k-points) and 5 s (bands at 73 k-points) on one H100 GPU.", "PBEsol+U DFPT permittivity and Born charges with their ground state (32 atoms, 81 k-points, 160-point k-mesh for the field's response in a reduced basis, spin-polarised): 8.7 min on one H100 GPU.", "phonopy, phonon spectrum and thermal properties from given force constants (16 atoms): 6 s on 4 vCPUs (AMD EPYC).", "phonopy, phonon density of states from given force constants (16 atoms): 4 s on 4 vCPUs (AMD EPYC).", "phonopy, phonon dispersion from given force constants (16 atoms): 3 s on 4 vCPUs (AMD EPYC).", "Together these used 73 vCPU-hours and 8.8 min of an H100."]}}